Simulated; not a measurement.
{"formula": "Tl4Bi3InS8", "space_group": "R-3m", "property": "relaxed structure and formation energy", "method": {"name": "r²SCAN+rVV10", "program": "dft"}, "notes": ["A learned potential took the relaxation's first steps, and DFT finished it. No distortion of lower symmetry was looked for, except any that an order of spins or orbitals brings, so the crystal may be unstable against one.", "The values with spin–orbit coupling rest on a further run, with no atom moved. All the others leave it out. In our tests on four compounds of Pb, formation energies lay 0.12 eV per atom below measured enthalpies on average without the coupling, and 0.03 below with it.", "The hull is built from a list of measured and predicted phases of these elements, in the same method. Most of those were relaxed by a learned potential and then loosely by DFT, which in a few left the potential's cell as it was.", "Without spin–orbit coupling, which lowers free atoms of Tl, Pb, Bi and Po, the cohesive energy is too high.", "A label such as Tl1 counts that element's sites, in the structure's order.", "Our list of phases has no other structure of this formula, so none was compared.", "Its two gaps alone don't show whether spin–orbit coupling has inverted the bands.", "Without spin–orbit coupling, the gap in r²SCAN+rVV10 of a compound of Pb, Bi or Po can be far wider than the real one, as it is in PbTe and Bi₂Te₃.", "With spin–orbit coupling a gap in r²SCAN+rVV10 is usually too narrow, unless the bands are inverted, so it needn't be nearer the real one than the gap without."], "caution": "Some of these results are doubtful; see the notes after them.", "structure": {"cell": {"a": 8.076, "c": 22.143}, "sites": [["Tl", "3a", 0, 0, 0], ["Tl", "9e", 0.5, 0, 0], ["Bi", "9d", 0.5, 0, 0.5], ["In", "3b", 0, 0, 0.5], ["S", "6c", 0, 0, 0.2383], ["S", "18h", 0.1589, 0.8411, 0.5684]], "relaxed_in": "r²SCAN+rVV10", "before_relaxation": {"source": "a calculated one from the Alexandria database", "space_group": "R-3m", "cell": {"a": 8.192, "c": 22.348}, "sites": [["Tl", "3a", 0, 0, 0], ["Tl", "9e", 0.5, 0, 0], ["Bi", "9d", 0.5, 0, 0.5], ["In", "3b", 0, 0, 0.5], ["S", "6c", 0, 0, 0.2375], ["S", "18h", 0.1593, 0.8407, 0.5678]]}}, "values": {"formation_energy_eV_per_atom": -0.543, "energy_above_hull_meV_per_atom": 12, "cohesive_energy_eV_per_atom": 3.31, "band_gap_eV": 0.6, "density_g_per_cm3": 7.23, "volume_Å3_per_atom": 26.06, "magnetic_order": "none", "formation_energy_with_spin_orbit_eV_per_atom": -0.444, "band_gap_with_spin_orbit_eV": 0.19, "dimensions_of_bonding": 3, "is_polar": false, "nearest_neighbours_Å": {"In–S": 2.69, "Bi–S": 2.82, "Tl–S": 3.14}, "neighbours": {"Tl1": "6 S at 3.27 Å [TlS₆ octahedron, angles 81 to 99°]", "Tl2": "6 S (2 at 3.14 and 4 at 3.15 Å) [TlS₆ octahedron, angles 75 to 105°]", "Bi": "6 S (2 at 2.82 and 4 at 2.83 Å) [BiS₆ octahedron, angles 83 to 97°]", "In": "6 S at 2.69 Å [InS₆ octahedron]", "S1": "3 Bi at 2.82 Å and 3 Tl at 3.14 Å", "S2": "1 In at 2.69 Å, 2 Bi at 2.83 Å and 3 Tl (2 at 3.15 and 1 at 3.27 Å)"}, "lowest_mixture_of_other_formulas": [{"formula": "TlBiS2", "space_group": "R-3m", "share_of_atoms": 0.75, "formation_energy_eV_per_atom": -0.502, "structure_is_from": "the Materials Project"}, {"formula": "TlInS2", "space_group": "P6_3/mmc", "share_of_atoms": 0.25, "formation_energy_eV_per_atom": -0.714, "structure_is_from": "the Materials Project"}], "energy_above_that_mixture_meV_per_atom": 12}, "notes_on_the_results": {"notes": ["Through its 6 S, Tl1 shares edges with 6 Tl and 6 Bi, and corners with 6 In. Through its 6 S, Tl2 shares edges with 6 Tl, 4 Bi and 2 In, and corners with 6 Bi. Through its 6 S, Bi shares edges with 6 Tl, 4 Bi and 2 In, and corners with 6 Tl. Through its 6 S, In shares edges with 6 Tl and 6 Bi, and corners with 6 Tl.", "The formation energy is relative to hcp Tl, rhombohedral Bi, fcc In and orthorhombic S₈.", "No moments survive from a start with parallel spins.", "Whether the band gap is direct is left open, since the calculated cell is nearly 4 copies of a smaller one, whose bands it folds together."], "on_the_method": {"known_error": "On compounds with a large volume per atom in our tests, it missed measured formation enthalpies by 0.06 eV per atom and volumes by 1.7% on average. Its competing phases and elements may have used any of our builds. Put on one zero, their energies agreed within 0.13 meV per atom in nine of ten, but about one magnetic run in fifty ended in another state."}}, "run_times": {"relaxation_and_ground_state": ["The learned potential PET-MAD, first guess at the structure, which DFT may not use (16 atoms): 9 s on 4 vCPUs (AMD EPYC).", "r²SCAN+rVV10 single point, 2 runs (16 atoms): 11 s (3×3×3 k-mesh) and 19 s (25 k-points, spin-polarised) on 4 vCPUs (Intel Xeon).", "r²SCAN+rVV10 relaxation, 2 runs (16 atoms): 11 s (100 k-points, 2 steps) and 28 s (4×4×4 k-mesh, 6 steps) on 16 vCPUs (Intel Xeon).", "r²SCAN+rVV10 single point with band energies (16 atoms, 4×4×4 k-mesh, bands at 50 k-points): 6 s on 16 vCPUs (AMD EPYC).", "r²SCAN+rVV10 single point with band energies (16 atoms, 4×4×4 k-mesh, bands at 10 k-points): 23 s on 4 vCPUs (Intel Xeon).", "r²SCAN+rVV10+SOC single point with band energies, 2 runs (16 atoms, 3×3×3 k-mesh): 13 s (with a search for the band edges over many further k-points) and 18 s (bands at 7 k-points) on 16 vCPUs (Intel Xeon).", "Together these used 24 vCPU-minutes."]}}